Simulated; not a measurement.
{"formula": "Y3Mg3RhCuAl", "space_group": "P-6", "property": "optical response and colour of a metal", "method": {"name": "r²SCAN", "program": "dft", "known_error": "In our tests on 21 metals, its reflectance near 633 nm missed the measured one by 4 percentage points in the median, but by 19 to 28 in copper, TiN and AuAl₂, and in an earlier test by 38 in VN."}, "notes": ["The spectrum is that of independent particles, without local fields or spin–orbit coupling. The free electrons' damping isn't calculated, but taken as 0.1 eV. The transitions between bands are smeared by 0.1 eV, and their lifetimes, which would smooth peaks and dips, are left out.", "A reflectance is a flat surface's at normal incidence, and the colour is that of its mirror reflection in daylight. They and ε are means over polarisations. The film is free-standing and has that mean ε, and the sunlight is AM1.5G. The sphere is far smaller than the wavelength, and a value for a range is a mean over photon energy.", "The lowest plasmon is taken as the first energy at which ε₁ rises through zero with an ε₂ under 2, or under 5 if that zero is sharp. The strongest peak of energy loss can lie far higher. Over 8 eV ε₁ often grazes zero, so the plasmon can be many eV wide, and another zero could have counted. Its energy hasn't been tested against measurement."], "structure": {"cell": {"a": 7.759, "c": 3.802}, "sites": [["Y", "3j", 0.3044, 0.0641, 0], ["Mg", "3k", 0.0856, 0.6577, 0.5], ["Rh", "1b", 0, 0, 0.5], ["Cu", "1c", "1/3", "2/3", 0], ["Al", "1f", "2/3", "1/3", 0.5]], "relaxed_in": "r²SCAN", "starting_structure": "a calculated one from the Open Quantum Materials Database"}, "values": {"unscreened_plasma_energy_of_free_electrons_eV": 3.23, "least_unscreened_plasma_energy_over_polarisations_eV": 2.54, "polarisation_of_plasmon_and_onset": "along c", "lowest_plasmon_eV": 12.59, "interband_onset_eV": null, "reflectance_percent": {"450 nm": 56, "550 nm": 59, "633 nm": 63, "650 nm": 62}, "permittivity_at_633_nm": {"ε1": -8.9, "ε2": 20}, "interband_ε2": {"0.5 eV": 89, "0.75 eV": 59, "1 eV": 30, "1.25 eV": 29, "1.5 eV": 26, "2 eV": 18, "3 eV": 9.1, "5 eV": 6.7}, "plasmonic_quality_−ε1/ε2_at_633_nm": 0.45, "colour_CIELAB": {"L*": 82, "a*": 0, "b*": 4, "C*": 4}, "sunlight_absorbed_by_an_opaque_piece_percent": 36, "daylight_through_a_10_nm_film_percent": 27, "width_of_hyperbolic_range_eV": 0.0, "absorption_of_a_small_sphere_in_water_um2_per_um3": {"400 to 700 nm": 21, "700 to 1350 nm": 5.3}, "mean_interband_ε2_from_800_to_2500_nm": 43}, "ground_state": {"method": "r²SCAN", "program": "dft", "energy_above_hull_meV_per_atom": 13, "magnetic_order": "none"}, "notes_on_the_results": {"notes": ["The free electrons' plasma energy is 3.23 eV (2.5 across c and 4.3 along c). The plasmon is given for light polarised along c, where the crystal conducts best. That polarisation's ε₁ first rises through zero at 4.85 eV, but with an ε₂ of 5.5 that is too damped to count as a plasmon. The lowest zero that is sharp, or has little loss, is the plasmon at 12.59 eV.", "Up to 8 eV, the mean ε₂ of the transitions between bands has a local peak of 6.8 at 5.0 eV. For light polarised along c, the ε₂ of the transitions between bands is already over 1 at 0.3 eV, the lowest energy that is looked at, so no onset is given. A clear window, in which it stays under 1 just above the plasmon, is looked for only where the plasmon lies under 5 eV.", "At 633 nm, depending on the polarisation, it reflects 64% across c and 61% along c, a contrast of 3 points.", "The absorption of a small sphere of it in water has no strong, clear peak between 0.5 and 5 eV, but rises to 72 μm² per μm³ by 5 eV. The sphere's plasmon needs ε₁ near −3.5 and a small ε₂.", "From 0.37 eV to 0.55 eV, ε₁ is negative for one polarisation and positive for another. But to count as hyperbolic it has to be larger in size than ε₂ in both, and no such range is 0.05 eV wide. Within that stretch it comes nearest at 0.48 eV, where ε is 4.6 + 101i across c and −100 + 99i along c."]}, "run_times": {"this_property": ["r²SCAN single point with independent-particle optics (9 atoms, 432 k-points, 131 bands, k·p interpolation between the k-points): 1.8 min on 4 vCPUs (AMD EPYC)."]}}